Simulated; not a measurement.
{"formula": "PuOs2", "space_group": "Fd-3m", "property": "electric field gradients and quadrupole couplings", "method": {"name": "r²SCAN", "program": "our DFT code", "known_error": "These runs use our DFT code's usual PAW data, as the ground state did."}, "notes": ["The gradients are for atoms at rest. Vzz is the tensor's principal value of largest size. A coupling is the size of eQVzz/h, for the isotope's tabulated quadrupole moment Q (Stone, IAEA, INDC(NDS)-0833, 2021).", "Spin–orbit coupling is left out, which can move the gradients at and beside Pu and Os. In our tests it moved some heavy elements' by next to nothing, and Bi's in Bi₂Se₃ by over half.", "We haven't compared a gradient at Os with measurement, so the known error doesn't cover it.", "The gradients are those of the magnetic state, whose order, uneven filling of the orbitals or slight distortion can give a site a gradient or an asymmetry that the structure's symmetry forbids. Where it makes a site's atoms differ, the largest is given. An NQR line leaves out the hyperfine field of that order, which would split it.", "The remaining notes are on the crystal's structure and ground state.", "A real form can lie above another if it is made at high pressure or temperature. DFT can also misrank two forms, as r²SCAN puts rutile above anatase, and hcp Co above bcc.", "A partly filled 5f shell has several states in r²SCAN, and a calculation can end in one that is up to 0.1 eV per atom above the lowest, with another gap and another ranking of the magnetic orders. In our tests, r²SCAN's volumes for metals with moments on plutonium ran from 6% too small to 10% too large.", "The ground state's moments on plutonium are the spins alone, without the orbital moments that spin–orbit coupling brings. The real moments on plutonium, and their order, may be quite different, and in many such metals they vanish.", "DFT can miss strong correlation in the 5f bands of plutonium, so the real states at the Fermi level may be quite different.", "r²SCAN can give a metal moments that are too large, or that the real one lacks, and can choose the wrong order."], "caution": "The crystal's structure or ground state is in some doubt; see the notes after the results.", "values": {"sites": {"Pu": {"Vzz_1e21_V_per_m2": 0.0}, "Os": {"Vzz_1e21_V_per_m2": -27.6, "asymmetry": 0.0, "Vzz_axis": "along ⟨111⟩", "isotope": "189Os", "quadrupole_coupling_size_MHz": 573, "highest_NQR_line_MHz": 287}}}, "structure": {"origin_choice": 2, "cell": {"a": 7.564}, "sites": [["Pu", "8a", 0.125, 0.125, 0.125], ["Os", "16d", 0.5, 0.5, 0.5]], "relaxed_in": "r²SCAN", "starting_structure": "a measured one from the Crystallography Open Database"}, "ground_state": {"method": "r²SCAN", "program": "our DFT code", "energy_above_hull_meV_per_atom": 44, "magnetic_order": "ferrimagnetic"}, "repeats": [{"of": "a calculation of field gradients", "report": ["Electric field gradients at Os, by VASP in r²SCAN, for the crystal at rest. Vzz is the tensor's principal value of largest size, in 10²¹ V/m², and η its asymmetry. C_Q is the size of eQVzz/h, for ¹⁸⁹Os, which has spin 3/2 and Q = +860 mb. Every atom is held where it was in our DFT code's calculation of the field gradients.", "Os: Vzz = −35.0 along ⟨111⟩ and η = 0, so ¹⁸⁹Os has C_Q = 729 MHz and its NQR line at 364 MHz.", "Among this site's atoms, Vzz lies along 4 different directions.", "Vzz at other sites: Pu 0 by symmetry.", "Spin–orbit coupling is left out, which can move the gradients at and beside Pu and Os.", "The number of sites follows from the structure, which the repeat holds, so it isn't checked.", "In our repeats of about 150 crystals, VASP's gradients of over 10²¹ V/m² at Os to Hg differed in size from those of our DFT code by a median 19%, and were the larger four times in five."]}], "notes_on_the_results": {"notes": ["Among the atoms of Os, Vzz lies along 4 different directions.", "By Löwdin's projections in our DFT code, Os's d orbitals hold 6.85 electrons, and dxy + dx²−y² − (dxz + dyz)/2 − dz² is +0.16, with z along the axis of Vzz. These counts move charge from anions to cations, so they compare only between sites with like neighbours, and to about 0.03 electron. A positive imbalance makes Vzz more positive, but uneven p orbitals, which aren't counted, often outweigh it.", "The remaining notes are on the crystal's structure and ground state.", "The crystal lies 44 meV per atom above another structure of this formula, in space group P6_3/mmc.", "Spin–orbit coupling takes the ground state's density of states at the Fermi level from 1.88 to 1.48 per eV per atom. So large a change may come from a sharp peak, and is then unreliable."]}, "run_times": {"this_property": ["Our DFT code, r²SCAN single point with electric field gradients (6 atoms, 15×15×15 k-mesh, spin-polarised): 68 s on 4 vCPUs (Intel Xeon).", "Our DFT code, r²SCAN single point with electric field gradients on a coarser k-mesh as a check (6 atoms, 12×12×12 k-mesh, spin-polarised): 2.0 min on 4 vCPUs (Intel Xeon).", "Our DFT code, r²SCAN single point (6 atoms, 9×9×9 k-mesh, spin-polarised): 26 s on 4 vCPUs (AMD EPYC).", "Together these used 14 vCPU-minutes."]}}